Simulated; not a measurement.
{"formula": "RbK3Na2As2", "space_group": "P3m1", "property": "band gap under pressure", "method": {"name": "r²SCAN+rVV10, from cells of slightly less and more volume with the shape and atoms relaxed, at 0 K", "program": "dft", "known_error": "In our tests of r²SCAN on nine mostly stiff crystals without moments, the gap's dE/d ln V was on average 1.0 eV from the measured one and its dE/dP 7 meV per GPa, though a soft crystal's error per GPa can be many times that."}, "caution": "The crystal's structure or ground state is in some doubt; see the notes after the results.", "values": {"gap_slope_with_pressure_meV_per_GPa": 115, "gap_slope_with_log_volume_eV": -2.04, "least_direct_gap_slope_with_log_volume_eV": -2.04, "hydrostatic_bulk_modulus_GPa": 17.8}, "structure": {"cell": {"a": 5.318, "c": 10.624}, "sites": [["Rb", "1a", 0, 0, 0], ["K", "1a", 0, 0, 0.3307], ["K", "1b", "1/3", "2/3", 0.498], ["K", "1b", "1/3", "2/3", 0.8243], ["Na", "1c", "2/3", "1/3", 0.1746], ["Na", "1c", "2/3", "1/3", 0.6577], ["As", "1a", 0, 0, 0.66], ["As", "1b", "1/3", "2/3", 0.1708]], "relaxed_in": "r²SCAN+rVV10", "starting_structure": "a calculated one from the Open Quantum Materials Database"}, "ground_state": {"method": "r²SCAN+rVV10", "program": "dft", "energy_above_hull_meV_per_atom": 3, "band_gap_eV": 0.58, "magnetic_order": "none"}, "notes_on_the_results": {"notes": ["With 2% less and more volume (steps of 0.02 in ln V), and the shape and atoms relaxed, the pressure changes by +0.37 and −0.34 GPa, which is a bulk modulus of 17.8 GPa. Each 1% of volume changes a by 0.28% and c by 0.44%.", "The r²SCAN+rVV10 gap changes by +41 meV when squeezed and by −40 meV when stretched, so dE/d ln V is −2.04 eV and dE/dP is 114.6 meV per GPa.", "The gap stays direct, so the least direct gap has nearly the same slope.", "The remaining notes are on the crystal's structure and ground state.", "At its size, the gap in r²SCAN+rVV10 is typically 20 to 40% too narrow, by our tests, and can be under half the real one."]}, "run_times": {"this_property": ["r²SCAN+rVV10 relaxation in a fixed cell, 5 runs (8 atoms, 196 k-points): from 6 s (1 step) to 16 s (4 steps) on 16 vCPUs, summing to 61 s.", "r²SCAN+rVV10 single point with band energies, 3 runs (8 atoms, 108 k-points): from 13 s (bands at 14 k-points) to 22 s (bands at 32 k-points) on 4 vCPUs (Intel Xeon), summing to 53 s.", "Together these used 20 vCPU-minutes."]}}